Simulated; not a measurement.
{"formula": "IrAlSi", "space_group": "Pmn2_1", "property": "electric field gradients and quadrupole couplings", "method": {"name": "r²SCAN", "program": "dft", "known_error": "These runs use's own PAW data, which differ from the ground state's."}, "notes": ["The gradients are for atoms at rest. Vzz is the tensor's principal value of largest size. A coupling is the size of eQVzz/h, for the isotope's tabulated quadrupole moment Q (Stone, IAEA, INDC(NDS)-0833, 2021). A site's number counts its element's sites in the structure's order.", "Spin–orbit coupling is left out, which can move the gradients at and beside Ir. In our tests it moved some heavy elements' by next to nothing, and Bi's in Bi₂Se₃ by over half."], "caution": "Some of these results are doubtful; see the notes after them.", "values": {"sites": {"Ir1": {"Vzz_1e21_V_per_m2": -22.0, "asymmetry": 0.99, "isotope": "191Ir", "quadrupole_coupling_size_MHz": 433, "highest_NQR_line_MHz": 249}, "Ir2": {"Vzz_1e21_V_per_m2": 18.3, "asymmetry": 0.66, "Vzz_axis": "along a", "isotope": "191Ir", "quadrupole_coupling_size_MHz": 360, "highest_NQR_line_MHz": 193}, "Al1": {"Vzz_1e21_V_per_m2": 0.85, "asymmetry": 0.95, "isotope": "27Al", "quadrupole_coupling_size_MHz": 3.0, "highest_NQR_line_MHz": 0.8}, "Al2": {"Vzz_1e21_V_per_m2": 1.69, "asymmetry": 0.19, "isotope": "27Al", "quadrupole_coupling_size_MHz": 6.0, "highest_NQR_line_MHz": 1.79}, "Si1": {"Vzz_1e21_V_per_m2": -3.67, "asymmetry": 0.41}, "Si2": {"Vzz_1e21_V_per_m2": 1.44, "asymmetry": 0.56}}}, "structure": {"cell": {"a": 3.583, "b": 6.232, "c": 7.705}, "sites": [["Ir", "2a", 0, 0.026, 0], ["Ir", "2a", 0, 0.4434, 0.2013], ["Al", "2a", 0, 0.2272, 0.6962], ["Al", "2a", 0, 0.6723, 0.4786], ["Si", "2a", 0, 0.0755, 0.3114], ["Si", "2a", 0, 0.6445, 0.9187]], "relaxed_in": "r²SCAN", "starting_structure": "a guess, made by putting other elements into another crystal's structure, and relaxing or resizing it with learned potentials"}, "ground_state": {"method": "r²SCAN", "program": "dft", "energy_above_hull_meV_per_atom": 9, "magnetic_order": "none"}, "notes_on_the_results": {"notes": ["By Löwdin's projections in the DFT code, Ir1's d orbitals hold 8.13 electrons, and dxy + dx²−y² − (dxz + dyz)/2 − dz² is +0.05, with z along the axis of Vzz; Ir2's d orbitals hold 8.12 electrons, and dxy + dx²−y² − (dxz + dyz)/2 − dz² is −0.12, with z along the axis of Vzz. These counts move charge from anions to cations, so they compare only between sites with like neighbours, and to about 0.03 electron. A positive imbalance makes Vzz more positive, but uneven p orbitals, which aren't counted, often outweigh it.", "The gradient at Ir1 and Ir2 is less sure than the known error says.", "At Al1, Al2, Si1 and Si2, a coarser mesh of k-points may change the gradient by up to a quarter, or by 0.04 × 10²¹ V/m² where it is small.", "Where the asymmetry is near 1, Vzz's sign and axis say little."]}, "run_times": {"this_property": ["r²SCAN single point with electric field gradients (12 atoms, 1,050 k-points): 2.2 min on 4 vCPUs (Intel Xeon).", "r²SCAN single point with electric field gradients on a coarser k-mesh as a check (12 atoms, 540 k-points): 39 s on 4 vCPUs (Intel Xeon).", "r²SCAN single point (12 atoms, 540 k-points): 12 s on 16 vCPUs (AMD EPYC).", "Together these used 15 vCPU-minutes."]}}